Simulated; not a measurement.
{"formula": "TlAsS2", "space_group": "P2_1/c", "property": "relaxed structure and ground state", "method": {"name": "r²SCAN+rVV10", "program": "dft", "spin_orbit_shift_from": {"band gap": "r²SCAN+rVV10+SOC", "formation energy": "r²SCAN+rVV10+SOC"}, "in_general": "The crystal is relaxed with density functional theory in a plane-wave PAW code, using r²SCAN+rVV10, with spin. That is r²SCAN, a meta-GGA functional, with the nonlocal rVV10 term for dispersion forces. DFT starts from a learned potential's guess (PET-MAD or PET-OMat) where that lies near the starting structure, and from the starting structure too where the guess goes far. A few collinear magnetic orders are tried wherever a moment survives, and the relaxation keeps the starting symmetry unless such an order lowers it. All this is at 0 K, for perfectly ordered crystals, without zero-point energy, spin–orbit coupling or a Hubbard U."}, "structure": {"cell": {"a": 6.097, "b": 11.36, "c": 12.3, "beta": 104.65}, "sites": [["Tl", "4e", 0.165, 0.1864, 0.0539], ["Tl", "4e", 0.2677, 0.5572, 0.8992], ["As", "4e", 0.2244, 0.6648, 0.1941], ["As", "4e", 0.4635, 0.0886, 0.8632], ["S", "4e", 0.1874, 0.5577, 0.6497], ["S", "4e", 0.2679, 0.0388, 0.681], ["S", "4e", 0.2788, 0.6851, 0.3754], ["S", "4e", 0.421, 0.2109, 0.3319]], "relaxed_in": "r²SCAN+rVV10", "starting_structure": "a measured one from the Crystallography Open Database", "before_relaxation": {"space_group": "P2_1/c", "cell": {"a": 6.114, "b": 11.313, "c": 12.296, "beta": 104.21}, "sites": [["Tl", "4e", 0.1628, 0.1879, 0.0523], ["Tl", "4e", 0.2644, 0.5557, 0.8989], ["As", "4e", 0.227, 0.6649, 0.1948], ["As", "4e", 0.466, 0.0863, 0.8647], ["S", "4e", 0.188, 0.557, 0.651], ["S", "4e", 0.271, 0.039, 0.683], ["S", "4e", 0.285, 0.689, 0.378], ["S", "4e", 0.425, 0.212, 0.333]]}}, "values": {"volume_Å3_per_atom": 25.76, "density_g_per_cm3": 5.54, "formation_energy_eV_per_atom": -0.327, "cohesive_energy_eV_per_atom": 3.22, "band_gap_eV": 1.74, "least_direct_gap_eV": 1.91, "formation_energy_with_spin_orbit_eV_per_atom": -0.291, "band_gap_with_spin_orbit_eV": 1.66, "magnetic_order": "none"}, "measured": ["Measured at an unlisted temperature: a = 6.114 Å, b = 11.313 Å, c = 12.296 Å and β = 104.21° (Balić-Žunić et al., Neues Jahrbuch für Mineralogie, Abhandlungen 168, 213, 1995; COD 9011731). The relaxed volume is the same. In the measured cell, the relaxed fractional coordinates put every atom within 0.07 Å of its measured place."], "notes_on_the_results": {"notes": ["Relaxed TlAsS₂: space group P2_1/c, 32 atoms in the primitive cell, 25.76 Å³ per atom, 5.54 g/cm³", "Neighbours: Tl1 has 6 S at 3.00 to 3.48 Å and 1 As at 3.49 Å [1 more S at 3.66 Å]. Tl2 has 5 S at 2.94 to 3.35 Å and 1 Tl at 3.51 Å [1 more S at 3.63 Å]. As1 has 3 S (1 at 2.18, 1 at 2.32 and 1 at 2.34 Å) [AsS₃ trigonal pyramid]. As2 has 3 S (1 at 2.20, 1 at 2.31 and 1 at 2.33 Å) and 1 Tl at 3.49 Å. S1 and S3 have 1 As at 2.18 to 2.20 Å and 3 Tl at 2.94 to 3.28 Å. S2 has 2 As at 2.33 and 2.34 Å (102° apart) and 3 Tl (1 at 3.17, 1 at 3.23 and 1 at 3.48 Å). S4 has 2 As at 2.31 and 2.32 Å (100° apart) and 2 Tl at 3.35 and 3.39 Å.", "DFT ends in this structure both from the starting structure and from a learned potential's guess.", "Formation energy: −0.327 eV per atom, from hcp Tl (space group P6_3/mmc), grey As (space group R-3m) and orthorhombic S₈ (space group Fddd).", "Magnetism: no moments survive from a start with parallel spins.", "Band gap (r²SCAN+rVV10): 1.74 eV, indirect, from a point near k = (0.42, 0.04, −0.42) to Γ. The least direct gap is 1.91 eV, at a point near k = (0.48, 0, −0.15). Here k is in the reciprocal axes of the conventional cell.", "Band gap in r²SCAN+rVV10, with spin–orbit coupling: 1.66 eV, against 1.74 eV without it. With it the least direct gap is 1.85 eV.", "In r²SCAN+rVV10 the coupling raises the formation energy by 0.036 eV per atom, to −0.291."]}, "run_times": {"this_calculation": ["The learned potential PET-MAD, first guess at the structure, which DFT may not use (32 atoms): 12 s on 4 vCPUs (Intel Xeon).", "r²SCAN+rVV10 single point, 3 runs (32 atoms, 12 k-points): from 9 s to 38 s (spin-polarised) on 16 vCPUs (Intel Xeon), summing to 69 s.", "r²SCAN+rVV10 relaxation, 4 runs (32 atoms): from 19 s (12 k-points, 5 steps) to 57 s (12 k-points, 11 steps) on 16 vCPUs (Intel Xeon), summing to 2.2 min.", "r²SCAN+rVV10 single point with band energies, 3 runs (32 atoms, 12 k-points): from 24 s (bands at 63 k-points) to 37 s (bands at 28 k-points) on 16 vCPUs, summing to 85 s.", "r²SCAN+rVV10+SOC single point with band energies (32 atoms, 12 k-points, bands at 14 k-points): 69 s on 16 vCPUs (Intel Xeon).", "Together these used 96 vCPU-minutes."]}}